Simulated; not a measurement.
{"formula": "Co3AlC", "space_group": "Pm-3m", "property": "relaxed structure and formation energy", "method": {"name": "r²SCAN", "program": "dft", "known_error": "On magnetic metals in our tests, it missed measured formation enthalpies by 0.08 eV per atom and volumes by 2% on average."}, "notes": ["A learned potential took the relaxation's first steps, and DFT finished it. No distortion of lower symmetry was looked for, except any that an order of spins or orbitals brings, so the crystal may be unstable against one.", "The hull is built from a list of measured and predicted phases of these elements, in the same method. Most of those were relaxed by a learned potential and then loosely by DFT, which in a few left the potential's cell as it was.", "In our tests the cohesive energies of 22 transition metals missed by 0.4 eV per atom on average, and a compound carries its elements' errors in proportion.", "The states at the Fermi level are averaged over about 0.1 eV.", "Our list of phases has no other structure of this formula, so none was compared.", "r²SCAN puts the magnetic metals Cr, Fe and Co too low in energy beside many of their compounds, so one that has been made can seem unstable, most of all where that element is among its competing phases. In our tests, the formation energies of CoSb, Co₂P, Zr₂Co, HfCo₂, FeGe, FeSi and Cr₃Si lay about 0.1 to 0.2 eV per atom above measured ones, but those of Pt's alloys with Cr or Fe (CrPt₃, FePt, FePt₃ and Fe₃Pt) lay about as far below.", "r²SCAN can give a metal moments that are too large, or that the real one lacks, and can choose the wrong order."], "structure": {"cell": {"a": 3.718}, "sites": [["Co", "3c", 0, 0.5, 0.5], ["Al", "1a", 0, 0, 0], ["C", "1b", 0.5, 0.5, 0.5]], "relaxed_in": "r²SCAN", "before_relaxation": {"source": "a calculated one from the Materials Project", "space_group": "Pm-3m", "cell": {"a": 3.723}, "sites": [["Co", "3c", 0, 0.5, 0.5], ["Al", "1a", 0, 0, 0], ["C", "1b", 0.5, 0.5, 0.5]]}}, "values": {"formation_energy_eV_per_atom": -0.103, "energy_above_hull_meV_per_atom": 112, "cohesive_energy_eV_per_atom": 5.18, "band_gap_eV": 0.0, "states_at_fermi_level_per_eV_per_atom": 0.35, "unenhanced_sommerfeld_coefficient_mJ_per_K2_per_mol_of_atoms": 0.83, "density_g_per_cm3": 6.97, "volume_Å3_per_atom": 10.28, "magnetic_order": "ferromagnetic", "kind_of_order_is_decided_in_this_method": true, "net_moment_μB_per_formula_unit": 2.87, "dimensions_of_bonding": 3, "is_polar": false, "nearest_neighbours_Å": {"Co–C": 1.86, "Co–Al": 2.63}, "neighbours": {"Co": "2 C at 1.86 Å (180° apart), 8 Co at 2.63 Å and 4 Al at 2.63 Å", "Al": "12 Co at 2.63 Å [cuboctahedron]", "C": "6 Co at 1.86 Å [CCo₆ octahedron]"}, "shortest_distances_of_other_pairs_Å": {"Al–Al": 3.72}, "lowest_mixture_of_other_formulas": [{"formula": "CoAl", "space_group": "Pm-3m", "share_of_atoms": 0.4, "formation_energy_eV_per_atom": -0.537, "structure_is_from": "the Materials Project"}, {"formula": "Co", "share_of_atoms": 0.4}, {"formula": "C", "share_of_atoms": 0.2}], "energy_above_that_mixture_meV_per_atom": 112}, "notes_on_the_results": {"notes": ["The formation energy is relative to ferromagnetic fcc Co (lower in r²SCAN than its usual form), fcc Al and graphite.", "The relaxed crystal is itself among the listed phases, one from the Materials Project, and the Materials Project or the COD lists a sample in its space group."]}, "run_times": {"relaxation_and_ground_state": ["r²SCAN single point, 12 runs: from 2 s (5 atoms, 686 k-points, light settings) to 36 s (10 atoms, 432 k-points, spin-polarised, light settings) on 4 vCPUs, summing to 2.8 min.", "r²SCAN single point, 3 runs (spin-polarised): from 7 s (20 atoms, 256 k-points, light settings) to 28 s (20 atoms, 512 k-points) on 16 vCPUs, summing to 50 s.", "r²SCAN relaxation (5 atoms, 686 k-points, spin-polarised, 5 steps): 35 s on 4 vCPUs (AMD EPYC).", "r²SCAN relaxation, 3 runs (spin-polarised, 5 steps): from 12 s (10 atoms, 7×7×7 k-mesh) to 49 s (20 atoms, 196 k-points) on 16 vCPUs, summing to 1.8 min.", "r²SCAN single point with band energies (5 atoms, 2,048 k-points, bands at 146 k-points, spin-polarised): 21 s on 4 vCPUs (AMD EPYC).", "Together these used 57 vCPU-minutes."]}}